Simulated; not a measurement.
{"formula": "MgInPuCl6", "space_group": "P-31c", "property": "effective masses", "method": {"name": "r²SCAN+rVV10 without spin–orbit coupling or phonons, as the bare bands' conductivity masses, averaged over each edge's carriers at 300 K", "program": "The DFT code and BoltzTraP2 26.3.1"}, "notes": ["A carrier's mass is the harmonic mean over directions.", "The distance to the next band is the least at one k-point, among the states within 0.1 eV of the edge.", "The masses are averaged over magnetic domains.", "A density-of-states mass is that of one band with both spins which would hold as many carriers.", "The moments are held in their order, which a real crystal may have lost at 300 K. Another order, even of nearly the same energy, can halve or double a heavy mass.", "Values are capped at 50 mₑ. A heavier mass is only rough, and the interpolation's noise can make it far too light.", "In reality an actinide's 5f bands are much changed by spin–orbit coupling and by correlation, which are left out, so the figures for any edge that is made of them are only a rough guide.", "The remaining notes are on the crystal's structure and ground state.", "A partly filled 5f shell has several states in r²SCAN, and a calculation can end in one that is up to 0.1 eV per atom above the lowest, with another gap and another ranking of the magnetic orders.", "r²SCAN puts the filled 5f levels of plutonium too high and the empty ones too low, so the real gap may be much wider than r²SCAN's, as it was by 1.5 to 2 eV in our tests of three dioxides.", "With spin–orbit coupling a gap in r²SCAN+rVV10 is usually too narrow, so it needn't be nearer the real one than the gap without.", "r²SCAN+rVV10 can choose the wrong magnetic order, or give one to a crystal that really has none."], "caution": "Some of these results are doubtful; see the notes after them.", "values": {"electron_mass_mₑ": "over 50", "electron_masses_by_direction_mₑ": {"in the ab plane": "over 50", "along c": "over 50"}, "electron_density_of_states_mass_mₑ": 13, "effective_density_of_conduction_states_at_300_K_per_cm3": 1.2e+21, "conduction_bottom_at": "M", "distance_to_the_next_conduction_band_of_its_spin_eV": 0.0, "distance_to_the_conduction_bottom_of_the_other_spin_eV": 1.66, "hole_mass_mₑ": "over 50", "hole_masses_by_direction_mₑ": {"in the ab plane": "over 50", "along c": "over 50"}, "hole_density_of_states_mass_mₑ": 22, "effective_density_of_valence_states_at_300_K_per_cm3": 2.6e+21, "valence_top_at": "Γ", "distance_to_the_next_valence_band_of_its_spin_eV": 0.0, "distance_to_the_valence_top_of_the_other_spin_eV": 0.69}, "structure": {"cell": {"a": 6.87, "c": 13.063}, "sites": [["Mg", "2c", "1/3", "2/3", 0.25], ["In", "2b", 0, 0, 0], ["Pu", "2d", "2/3", "1/3", 0.25], ["Cl", "12i", 0.0238, 0.3839, 0.138]], "relaxed_in": "r²SCAN+rVV10", "starting_structure": "a calculated one from the Alexandria database"}, "ground_state": {"method": "r²SCAN+rVV10", "program": "dft", "energy_above_hull_meV_per_atom": 64, "magnetic_order": "ferromagnetic", "kind_of_order_is_decided_in_this_method": false}, "notes_on_the_results": {"notes": ["Electrons, whose edge lies at M: 55 mₑ in the ab plane and 200 along c, with a harmonic mean of 72. Their density-of-states mass, that of one band with both spins which would hold as many carriers as all their valleys do, is 12.9 mₑ. At the edge's own wavevector, the next band of its spin lies 0.02 eV higher. Among the states within 0.1 eV of the edge, that vertical distance falls to zero. The other spin's edge lies about 1.66 eV higher.", "The valence band comes within 0.02 eV of its top at M too.", "Holes, whose edge lies at Γ: 990 mₑ in the ab plane and 680 along c, with a harmonic mean of 860. Their band comes within 0.02 eV of that edge at M, where the gap counts as direct. Their density-of-states mass, that of one band with both spins which would hold as many carriers as all their valleys do, is 22.3 mₑ. At the edge's own wavevector, the next band of its spin lies 0.02 eV lower. Among the states within 0.1 eV of the edge, that vertical distance falls to zero. The other spin's edge lies about 0.69 eV lower.", "HSE06 puts a band edge in another valley, so the masses may differ from these.", "The gap of these bands, 1.08 eV, is well under HSE06's, 3.14, so their edges may be other states than the real ones, or have other shapes.", "The interpolation failed our checks on a uniform k-mesh of 96 points, so these masses are from one of 288, with any finer points near the band edges.", "The remaining notes are on the crystal's structure and ground state.", "The ground state's moments on plutonium are the spins alone, without the orbital moments that spin–orbit coupling brings. The real moments on plutonium, and their order, may be quite different, or they may vanish.", "The magnetic order is undecided, since the lowest states are too close to rank with confidence.", "A distortion to a lower symmetry strains the crystal by up to 0.3% and shifts atoms by up to 0.02 Å, which is averaged out in the structure that is given."], "on_the_method": {"known_error": "We have no test on magnets or on bands as narrow as its electrons' and holes', whose masses depend strongly on the functional, and whose real carriers often hop as small polarons."}}, "run_times": {"this_property": ["r²SCAN+rVV10 single point with band energies, 8 runs (18 atoms, 75 k-points, spin-polarised): from 1.8 min (bands at 33 k-points) to 5.9 min (bands at 320 k-points) on 16 vCPUs (Intel Xeon), summing to 31 min.", "BoltzTraP2, band interpolation and Boltzmann transport, 2 runs (18 atoms, 10 bands): 3 s (33 irreducible k-points) and 3 s (93 irreducible k-points) on 4 vCPUs (Intel Xeon).", "Together these used 8.2 vCPU-hours."]}}